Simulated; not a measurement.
{"formula": "BaBiO3", "space_group": "Imma", "property": "phonon spectrum", "method": {"name": "harmonic phonons by finite displacements in r²SCAN", "program": "Our DFT code for the forces and phonopy 4.13 for the dynamical matrices, with our own scripts for the force constants, their interpolation and the sums", "known_error": "In our tests of r²SCAN, 11 of 136 crystals with a measured structure had an imaginary mode, and in 7 crystals whose lowest mode was at 20i to 73i cm⁻¹, VASP's lay within 9 cm⁻¹ of it. Those tests had phonopy's usual interpolation, and not this one, which hasn't been tested against measurement. It's least sure for the softest sound waves, which it can make too stiff or too soft, above all in layers, chains or molecules."}, "notes": ["The force constants are from frozen waves at 5 distinct wavevectors, on a superlattice that is at least 12 Å across.", "The electrons are smeared by 0.15 eV, which weakens any anomaly that comes from the Fermi surface.", "The zone's boundary is listed only where a wave doubles the cell.", "In a metal an imaginary mode can depend on the functional: in our test on a compound without moments, one of about 70i cm⁻¹ in r²SCAN was a real 75 in PBEsol.", "The k-points can move a metal's low modes far: in our tests a denser mesh raised one by half in one metal, and made a large imaginary one real in another.", "A negative frequency is an imaginary one.", "Wavevectors q are in the reciprocal axes of the conventional cell. After ≡ comes the shortest equivalent one.", "The vibrations are calculated without spin–orbit coupling, which can shift them with such heavy atoms."], "caution": "Some of these results are doubtful; see the notes after them.", "values": {"has_imaginary_modes": true, "most_imaginary_frequency_cm-1": -446, "most_imaginary_at": "Γ", "highest_frequency_cm-1": 492, "optical_frequencies_at_gamma_cm-1": [-446, 41, 59, 85, 92, 94, 98, 102, 110, 164, 166, 169, 176, 178, 197, 197, 205, 210, 250, 278, 288, 301, 374, 391, 408, 476, 488], "frequencies_at_zone_boundary_cm-1": {"q = (0, 0, 1) ≡ (0, 1, 0)": [-3, 59, 66, 80, 83, 83, 86, 94, 105, 108, 128, 133, 178, 183, 206, 209, 217, 220, 231, 233, 241, 272, 272, 339, 347, 353, 382, 394, 401, 492], "q = (0, 1/2, 1/2)": [52, 53, 58, 71, 77, 78, 94, 109, 116, 120, 129, 138, 139, 146, 183, 185, 186, 193, 213, 216, 246, 247, 268, 270, 348, 352, 403, 403, 405, 406], "q = (1/2, 1/2, 0)": [55, 55, 68, 68, 82, 82, 108, 108, 128, 128, 130, 130, 151, 151, 176, 176, 198, 198, 212, 212, 253, 253, 272, 272, 330, 330, 399, 399, 411, 411], "q = (1/2, 0, 1/2)": [63, 66, 69, 71, 74, 82, 83, 90, 96, 121, 136, 149, 154, 186, 206, 209, 212, 230, 238, 239, 245, 252, 255, 344, 346, 369, 380, 394, 429, 484]}, "dispersion_cm-1": {"(ζ, 0, 0)": {"ζ = 0": [-446, 0, 0, 0, 41, 59, 85, 92, 94, 98, 102, 110, 164, 166, 169, 176, 178, 197, 197, 205, 210, 250, 278, 288, 301, 374, 391, 408, 476, 488], "ζ = 1/2*": [-90, 57, 60, 66, 73, 84, 87, 94, 104, 114, 125, 137, 155, 174, 174, 182, 193, 204, 205, 214, 262, 268, 282, 290, 317, 358, 359, 420, 423, 438], "ζ = 1": [-3, 59, 66, 80, 83, 83, 86, 94, 105, 108, 128, 133, 178, 183, 206, 209, 217, 220, 231, 233, 241, 272, 272, 339, 347, 353, 382, 394, 401, 492]}, "(0, ζ, 0)": {"ζ = 0": [-446, 0, 0, 0, 41, 59, 85, 92, 94, 98, 102, 110, 164, 166, 169, 176, 178, 197, 197, 205, 210, 250, 278, 288, 301, 374, 391, 408, 476, 488], "ζ = 1/2*": [-280, 13, 46, 65, 71, 76, 84, 94, 97, 101, 104, 116, 140, 169, 174, 187, 199, 201, 207, 211, 249, 268, 274, 292, 322, 380, 383, 398, 427, 479], "ζ = 1": [-3, 59, 66, 80, 83, 83, 86, 94, 105, 108, 128, 133, 178, 183, 206, 209, 217, 220, 231, 233, 241, 272, 272, 339, 347, 353, 382, 394, 401, 492]}, "(0, 0, ζ)": {"ζ = 0": [-446, 0, 0, 0, 41, 59, 85, 92, 94, 98, 102, 110, 164, 166, 169, 176, 178, 197, 197, 205, 210, 250, 278, 288, 301, 374, 391, 408, 476, 488], "ζ = 1/2*": [-106, 46, 61, 61, 69, 75, 87, 95, 102, 115, 121, 131, 143, 156, 158, 174, 206, 208, 216, 220, 262, 262, 275, 284, 338, 361, 381, 414, 418, 440], "ζ = 1": [-3, 59, 66, 80, 83, 83, 86, 94, 105, 108, 128, 133, 178, 183, 206, 209, 217, 220, 231, 233, 241, 272, 272, 339, 347, 353, 382, 394, 401, 492]}}, "density_of_states": {"bin_width_cm-1": 25, "percent_of_modes": [0, 2, 12, 11, 9, 7, 6, 6, 11, 4, 6, 4, 2, 4, 3, 5, 3, 3, 2, 0], "percent_imaginary": 1.4}, "mean_frequency_cm-1": null, "zero_point_energy_meV_per_atom": null, "vibrational_entropy_J_per_K_mol_atoms": null, "isochoric_heat_capacity_J_per_K_mol_atoms": null}, "measured": ["Measured on BaBiO3 (breathing-distorted perovskite, C2/m): highest zone-centre phonon 565 cm⁻¹ (Raman scattering)."], "structure": {"cell": {"a": 6.153, "b": 8.701, "c": 6.191}, "sites": [["Ba", "4e", 0, 0.25, 0.4948], ["Bi", "4a", 0, 0, 0], ["O", "4e", 0, 0.25, 0.9322], ["O", "8g", 0.25, 0.0359, 0.25]], "relaxed_in": "r²SCAN", "starting_structure": "a calculated one from the Open Quantum Materials Database"}, "ground_state": {"method": "r²SCAN", "program": "our DFT code", "energy_above_hull_meV_per_atom": 13, "magnetic_order": "none"}, "notes_on_the_results": {"notes": ["For the interpolation, each force constant is shared among its pair's periodic images, with weights that fall as the seventh power of their distance, and the shares are then adjusted to meet Born and Huang's conditions of rotational invariance and zero stress. That leaves the modes at the superlattice's own wavevectors as they were calculated.", "The imaginary modes weren't calculated again with more k-points, although too few can make one where the bands are steep.", "There are imaginary modes at 2 of the 5 wavevectors that were calculated. The lowest calculated mode is 446i cm⁻¹ at Γ. It has 100% of its kinetic energy on O. O moves furthest. So the crystal, as calculated, would distort at 0 K.", "The sums over the modes don't count as values, since they need every mode to be real. With every imaginary mode, which is 1.4% of all, taken as a real one of the same size, the sums over the zone give a mean frequency of 203 cm⁻¹, a zero-point energy of 37.8 meV per atom, and at 298 K an entropy of 31.5 and a heat capacity of 22.6 J/(K·mol of atoms).", "It's calculated as a metal, without LO–TO splitting, so if the real crystal has a gap, the top of each band of modes may be too low.", "The dispersion's lines are in the reciprocal axes of the conventional cell, and run from Γ up to the wave that doubles the primitive cell. A point with * is interpolated, which is least sure for the lowest branches, and can make a real mode imaginary, or an imaginary one real.", "The remaining notes are on the crystal's structure and ground state.", "The crystal's relaxation began in space group Pnma with 20 atoms in the primitive cell, and ended within 0.03 Å of the higher symmetry of space group Imma.", "The crystal lies 13 meV per atom above another structure of this formula, a measured one (COD 2100570) in space group C2/m.", "By the formula's charges, its Bi has a partly filled s shell, so in the real crystal those ions may split into two valences and open a gap. In our tests BaBiO₃, SrBiO₃ and BiO₂ were metals with one Bi site, but had gaps in lower forms with two."]}, "run_times": {"this_property": ["Our DFT code, r²SCAN single point (10 atoms, 384 k-points): 21 s on 4 vCPUs (AMD EPYC).", "Our DFT code, r²SCAN single point, 45 runs: from 12 s (10 atoms, 384 k-points) to 38 s (20 atoms, 192 k-points) on 16 vCPUs, summing to 20 min.", "phonopy, phonon spectrum and thermal properties from given force constants (10 atoms): 1 s on 4 vCPUs (AMD EPYC).", "phonopy, phonon spectrum and thermal properties from given force constants (10 atoms): 1 s on 1 vCPU (Intel Xeon).", "phonopy, phonon density of states from given force constants (10 atoms): 1 s on 1 vCPU (Intel Xeon).", "phonopy, phonon dispersion from given force constants (10 atoms): 1 s on 1 vCPU (Intel Xeon).", "Together these used 5.4 vCPU-hours."]}}